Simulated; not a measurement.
{"formula": "SrTaF7", "space_group": "P2_1/m", "property": "electric field gradients and quadrupole couplings", "method": {"name": "r²SCAN", "program": "dft", "known_error": "In our tests on 74 crystals, 83 quadrupole couplings of various elements lay typically 10% from the measured ones, and within 25% four times in five, though small ones can be far off."}, "notes": ["The gradients are for atoms at rest. Vzz is the tensor's principal value of largest size. A coupling is the size of eQVzz/h, for the isotope's tabulated quadrupole moment Q (Stone, IAEA, INDC(NDS)-0833, 2021). A site's number counts its element's sites in the structure's order.", "Spin–orbit coupling is left out, which can move the gradients at and beside Ta. In our tests it moved some heavy elements' by next to nothing, and Bi's in Bi₂Se₃ by over half.", "The remaining notes are on the crystal's structure and ground state.", "The gap of a halide in r²SCAN is typically 25 to 35% too narrow, by our tests."], "caution": "Some of these results are doubtful; see the notes after them.", "structure": {"cell": {"a": 4.874, "b": 7.219, "c": 6.717, "beta": 94.31}, "sites": [["Sr", "2e", 0.0314, 0.25, 0.3168], ["Ta", "2e", 0.4644, 0.25, 0.7817], ["F", "2e", 0.1667, 0.25, 0.9541], ["F", "2e", 0.5839, 0.25, 0.5054], ["F", "2e", 0.6486, 0.25, 0.0518], ["F", "4f", 0.1925, 0.0758, 0.6412], ["F", "4f", 0.3235, 0.5266, 0.2153]], "relaxed_in": "r²SCAN", "starting_structure": "a calculated one from the Materials Project"}, "values": {"sites": {"Sr": {"Vzz_1e21_V_per_m2": 1.41, "asymmetry": 0.97, "isotope": "87Sr", "quadrupole_coupling_size_MHz": 10.4, "highest_NQR_line_MHz": 1.59}, "Ta": {"Vzz_1e21_V_per_m2": -8.4, "asymmetry": 0.27, "isotope": "181Ta", "quadrupole_coupling_size_MHz": 643, "highest_NQR_line_MHz": 137}, "F1": {"Vzz_1e21_V_per_m2": 9.01, "asymmetry": 0.54}, "F2": {"Vzz_1e21_V_per_m2": 8.73, "asymmetry": 0.6}, "F3": {"Vzz_1e21_V_per_m2": 10.1, "asymmetry": 0.13}, "F4": {"Vzz_1e21_V_per_m2": 8.48, "asymmetry": 0.65}, "F5": {"Vzz_1e21_V_per_m2": 9.0, "asymmetry": 0.5}}}, "ground_state": {"method": "r²SCAN", "program": "dft", "energy_above_hull_meV_per_atom": 0, "magnetic_order": "none"}, "notes_on_the_results": {"notes": ["Where the asymmetry is near 1, Vzz's sign and axis say little."]}, "run_times": {"this_property": ["r²SCAN single point with electric field gradients (18 atoms, 168 k-points): 5 s on 16 vCPUs (AMD EPYC)."]}}